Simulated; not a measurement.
{"formula": "Ag2RuF6", "space_group": "P4/mnc", "property": "effective masses", "method": {"name": "r²SCAN without spin–orbit coupling or phonons, as the bare bands' conductivity masses, averaged over each edge's carriers at 300 K", "program": "The DFT code and BoltzTraP2 26.3.1"}, "notes": ["A carrier's mass is the harmonic mean over directions.", "The distance to the next band is the least at one k-point, among the states within 0.1 eV of the edge.", "The moments are held in their order, which a real crystal may have lost at 300 K. Another order, even of nearly the same energy, can halve or double a heavy mass.", "Values are capped at 50 mₑ. A heavier mass is only rough, and the interpolation's noise can make it far too light.", "The remaining notes are on the crystal's structure and ground state.", "r²SCAN can choose the wrong magnetic order, or give one to a crystal that really has none."], "caution": "Some of these results are doubtful; see the notes after them.", "values": {"electron_mass_mₑ": 18, "electron_masses_by_direction_mₑ": {"in the ab plane": 16, "along c": 28}, "electron_density_of_states_mass_mₑ": 18, "effective_density_of_conduction_states_at_300_K_per_cm3": 1.9e+21, "conduction_bottom_at": "R", "distance_to_the_next_conduction_band_of_its_spin_eV": 0.0, "hole_mass_mₑ": 25, "hole_masses_by_direction_mₑ": {"in the ab plane": 16, "along c": "over 50"}, "hole_density_of_states_mass_mₑ": 15, "effective_density_of_valence_states_at_300_K_per_cm3": 1.4e+21, "valence_top_at": "A", "distance_to_the_next_valence_band_of_its_spin_eV": 0.57}, "structure": {"cell": {"a": 5.857, "c": 7.698}, "sites": [["Ag", "4d", 0, 0.5, 0.25], ["Ru", "2a", 0, 0, 0], ["F", "4e", 0, 0, 0.244], ["F", "8h", 0.1482, 0.2989, 0]], "relaxed_in": "r²SCAN", "starting_structure": "a calculated one from the Alexandria database"}, "ground_state": {"method": "r²SCAN", "program": "dft", "energy_above_hull_meV_per_atom": 32, "magnetic_order": "antiferromagnetic"}, "notes_on_the_results": {"notes": ["Holes, whose edge lies at A: 16.5 mₑ in the ab plane and 900 along c, with a harmonic mean of 24.5. Their density-of-states mass, with all bands and valleys, is 14.6 mₑ. At the edge's own wavevector, the next band of its spin lies 0.62 eV lower. Among the states within 0.1 eV of the edge, that vertical distance falls to about 0.57 eV.", "The gap of these bands, 0.68 eV, is well under HSE06's, 2.50, so their edges may be other states than the real ones, or have other shapes.", "The remaining notes are on the crystal's structure and ground state.", "The crystal lies 32 meV per atom above another structure of this formula, one from OQMD in space group P4_2/mnm.", "Without a U, the gap in r²SCAN of a compound with moments on an open d shell can be several times too narrow.", "The ground state leaves out spin–orbit coupling, which is strong on Ru, and can change or remove the moments, and with them the order and any gap."], "on_the_method": {"known_error": "We have no test on magnets or on bands as narrow as its electrons' and holes', whose masses depend strongly on the functional, and whose real carriers often hop as small polarons."}}, "run_times": {"this_property": ["r²SCAN single point with band energies, 4 runs (18 atoms, 150 k-points, spin-polarised): from 14 s (bands at 36 k-points) to 45 s (bands at 320 k-points) on 16 vCPUs, summing to 2.1 min.", "BoltzTraP2, band interpolation and Boltzmann transport (18 atoms, 6 bands, 200 irreducible k-points): 3 s on 4 vCPUs (Intel Xeon).", "Together these used 33 vCPU-minutes."]}}